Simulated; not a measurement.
{"title": "Ge dissolved in TaC", "series": ["Ge in conducting carbides, between the sites", "Ge in conducting carbides, on a metal's site", "Ge in conducting carbides, on a non-metal's site", "Guests in TaC, between the sites", "Guests in TaC, on the C site", "Guests in TaC, on the Ta site"], "method": "Plane-wave PAW DFT in our DFT code, in a neutral periodic cell of the ideal crystal, of fixed size, at 0 K, with no zero-point energy or spin–orbit coupling. The learned potential PET-OMat-S 1.0 proposed starting structures, and gives none of the values. r²SCAN relaxed them with quicker settings: a 2×2×2 k-mesh, a smearing of 0.2 eV, coarser grids, larger cores for a host's late metals, and plane waves that fade out around 390 eV. r²SCAN's energies are single points at those structures, on a 5×5×5 mesh (interpolated from a coarser one) with that cutoff at 390 eV and a search for lower electronic and magnetic states, and are extrapolated from a smearing of 0.1 eV to none. PBEsol, RPBE and optB86b-vdW gave single points on the coarse mesh, with spin only where r²SCAN has moments and with those structures stretched to each one's own lattice, and take r²SCAN's correction for the mesh. Tantalum has 13 valence electrons.", "definitions": "A solution energy is that of putting one guest atom in the crystal, and is positive where that costs energy. The guest comes from diamond-cubic Ge. A removed host atom goes to a reservoir at either of two limits. Each is where the host meets that pure element (body-centred cubic Ta; diamond) or, if that comes first, where the other element's vacancies cost nothing. Each method has its own limits, which are named as in r²SCAN. These are outer bounds, which ignore antisites, the host's other compounds and any that the guest would form. A relaxation volume is by how much the defect would swell a free crystal, from the cell's pressure. The strain energy is roughly what that swelling would take off the solution energy, and hasn't been taken off. A route's highest saddle includes the making of any vacancy, and so is its activation energy in equilibrium, along its easiest direction. Routes and sites that aren't listed aren't compared, and may be lower.", "known_errors": "These solution energies haven't been checked against measurements. Interstitials' barriers in compounds haven't been checked against measurements. In compounds, activation energies were on average 51% off the measured ones, and 9 of 10 were too high. That misses our mark for the values. In tests, a final mesh 1.6 times as dense moved 9 solution energies by 0.03 eV on average (0.9% of their size, and 0.06 eV at most). Cells of twice the size moved 15 solution energies by 0.05 eV on average (1.4% of their size, and 0.19 eV at most). VASP in our DFT code's place moved 9 solution energies by 0.01 eV on average (0.3% of their size, and 0.03 eV at most).", "host": {"name": "TaC", "structure": "rock salt", "space_group": "Fm-3m (225)", "r²SCAN lattice constants, Å": [4.462, 4.462, 4.462], "r²SCAN bulk modulus, GPa": 336, "supercell": "128 sites, at least 12.62 Å from their images", "formation energy, eV per atom": {"r²SCAN": -0.74, "PBEsol": -0.68, "RPBE": -0.65, "optB86b-vdW": -0.7}, "r²SCAN mean Bader charges, e": {"Ta": 2.01, "C": -2.01}, "r²SCAN chemical potentials, in eV from the pure elements'": {"Ta-rich (where C vacancies cost nothing)": {"Ta": -0.85, "C": -0.63}, "C-rich": {"Ta": -1.48, "C": 0.0}}}, "sites": {"on the Ta site": {"solution energy, eV": {"against pure Ta": {"r²SCAN": 4.81, "PBEsol": 4.55, "RPBE": 4.49, "optB86b-vdW": 4.56}, "Ta-rich (where C vacancies cost nothing)": {"r²SCAN": 3.97, "PBEsol": 3.61, "RPBE": 3.6, "optB86b-vdW": 3.76}, "C-rich": {"r²SCAN": 3.34, "PBEsol": 3.18, "RPBE": 3.18, "optB86b-vdW": 3.17}}, "agreement": "r²SCAN, PBEsol, RPBE and optB86b-vdW put its value against pure Ta from 4.49 to 4.81 eV, a spread of 7% of r²SCAN's value.", "in r²SCAN": {"guest's nearest atoms' distances, Å": {"C": [2.19, 2.19, 2.2, 2.2, 2.2, 2.2]}, "guest's Bader charge, e": 1.38, "guest's Bader volume, Å³": 9.4, "guest's moment, μB": 0.0, "relaxation volume, Å³": 0.5, "those distances in the perfect crystal, Å": {"C": [2.23, 2.23, 2.23, 2.23, 2.23, 2.23]}, "guest's distance from the site, Å": 0.0, "largest move of a host atom, Å": 0.04, "strain energy of the fixed cell, eV": 0.0, "atoms around the guest (x y z from it, Å)": "C 0.00 -2.19 0.00; C 0.00 0.00 -2.19; C -2.20 0.00 0.00; C 0.00 2.20 0.00; C 0.00 0.00 2.20; C 2.20 0.00 0.00; Ta -2.24 -2.24 0.01; Ta 0.01 -2.24 -2.24; Ta -2.24 0.01 -2.24; Ta -0.01 2.25 2.24; Ta 2.25 -0.01 2.25; Ta 2.25 2.24 -0.01; Ta -2.25 0.00 2.25; Ta 0.00 -2.25 2.25; Ta -2.25 2.25 0.00; Ta 0.00 2.25 -2.25; Ta 2.25 -2.25 0.00; Ta 2.25 0.00 -2.25"}}, "on the C site": {"solution energy, eV": {"against pure C": {"r²SCAN": 4.6, "PBEsol": 4.29, "RPBE": 4.47, "optB86b-vdW": 4.38}, "Ta-rich (where C vacancies cost nothing)": {"r²SCAN": 3.97, "PBEsol": 3.86, "RPBE": 4.05, "optB86b-vdW": 3.79}, "C-rich": {"r²SCAN": 4.6, "PBEsol": 4.29, "RPBE": 4.47, "optB86b-vdW": 4.38}}, "agreement": "r²SCAN, PBEsol, RPBE and optB86b-vdW put its value against pure C from 4.29 to 4.60 eV, a spread of 7% of r²SCAN's value.", "in r²SCAN": {"guest's nearest atoms' distances, Å": {"Ta": [2.43, 2.43, 2.43, 2.43, 2.43, 2.43]}, "guest's Bader charge, e": -1.18, "guest's Bader volume, Å³": 16.0, "guest's moment, μB": 0.0, "relaxation volume, Å³": 12.8, "those distances in the perfect crystal, Å": {"Ta": [2.23, 2.23, 2.23, 2.23, 2.23, 2.23]}, "guest's distance from the site, Å": 0.0, "largest move of a host atom, Å": 0.2, "strain energy of the fixed cell, eV": 0.12, "atoms around the guest (x y z from it, Å)": "Ta 0.00 -0.01 2.43; Ta -2.43 0.01 0.01; Ta 0.01 -2.43 0.01; Ta 2.43 -0.01 0.00; Ta 0.01 0.01 -2.43; Ta 0.00 2.43 0.00; C -2.24 0.00 -2.24; C -2.24 -2.24 0.00; C 0.00 2.24 2.24; C 0.00 -2.24 -2.24; C 2.24 2.24 0.00; C 2.24 0.00 2.24; C 0.00 2.24 -2.24; C -2.24 2.24 0.00; C 2.24 0.00 -2.24; C -2.24 0.00 2.24; C 2.24 -2.24 0.00; C 0.00 -2.24 2.24"}}, "added, as an interstitial": {"solution energy, eV": {"r²SCAN": 9.24, "PBEsol": 8.94, "RPBE": 8.91, "optB86b-vdW": 8.97}, "agreement": "r²SCAN, PBEsol, RPBE and optB86b-vdW put it from 8.91 to 9.24 eV, a spread of 4% of r²SCAN's value.", "in r²SCAN": {"form": "The guest is on a site of C, 0.13 Å from its centre. An atom of C (1.9 Å from the guest) lies off the sites, 1.39 Å from an atom of C.", "guest's nearest atoms' distances, Å": {"C": [1.93], "Ta": [2.46, 2.48, 2.48, 2.48, 2.48, 2.49]}, "guest's Bader charge, e": -0.66, "guest's Bader volume, Å³": 14.5, "guest's moment, μB": 0.0, "relaxation volume, Å³": 22.2, "atoms around the guest (x y z from it, Å)": "C 1.32 -1.33 -0.44; Ta -0.10 0.11 2.46; Ta -0.35 -2.45 0.09; Ta 2.45 0.34 0.07; Ta -0.10 2.48 0.03; Ta -2.48 0.10 0.03; Ta -0.16 0.16 -2.48; C 2.16 0.10 2.26; C -0.10 -2.16 2.26; C 2.22 -2.21 0.15; C -0.17 -2.17 -2.28; C 2.18 0.17 -2.28; C -2.34 0.09 -2.22; C -0.09 2.35 -2.22; C 2.17 2.40 0.03; C -2.41 -2.17 0.03; C -2.33 0.09 2.26; C -0.08 2.33 2.26; C -2.32 2.32 0.02", "strain energy of the fixed cell, eV": 0.36}}}, "compared": {"Ta-rich (where C vacancies cost nothing)": {"lowest of these sites": {"r²SCAN": "Ta site", "PBEsol": "Ta site", "RPBE": "Ta site", "optB86b-vdW": "Ta site"}, "each route's highest saddle over the guest on its lowest site, or in a pair with a vacancy where that lies lower, eV": {"as an interstitial": {"r²SCAN": 8.84, "PBEsol": 8.9, "RPBE": 8.73, "optB86b-vdW": 8.81}, "by C vacancies": {"r²SCAN": 3.85, "PBEsol": 3.92, "RPBE": 3.92, "optB86b-vdW": 3.77}}, "such a pair's depth under the lowest site, with its vacancy paid for and with no clusters, eV": {"on C sites": {"r²SCAN": 0.12, "PBEsol": -0.15, "RPBE": -0.34, "optB86b-vdW": 0.13}}, "lowest of these routes": {"r²SCAN": "by C vacancies", "PBEsol": "by C vacancies", "RPBE": "by C vacancies", "optB86b-vdW": "by C vacancies"}}, "C-rich": {"lowest of these sites": {"r²SCAN": "Ta site", "PBEsol": "Ta site", "RPBE": "Ta site", "optB86b-vdW": "Ta site"}, "each route's highest saddle over the guest on its lowest site, eV": {"as an interstitial": {"r²SCAN": 9.35, "PBEsol": 9.33, "RPBE": 9.14, "optB86b-vdW": 9.28}, "by C vacancies": {"r²SCAN": 5.62, "PBEsol": 5.21, "RPBE": 5.17, "optB86b-vdW": 5.43}}, "lowest of these routes": {"r²SCAN": "by C vacancies", "PBEsol": "by C vacancies", "RPBE": "by C vacancies", "optB86b-vdW": "by C vacancies"}}}, "run_times": ["r²SCAN relaxation of the perfect supercell, in our DFT code (128 atoms): 65 s on 16 vCPUs (AMD EPYC).", "r²SCAN single points at the full cutoff, on the fine mesh with a search for lower electronic states, and on the coarse mesh, in our DFT code, 6 runs (128 to 129 atoms): 639 to 1,016 s each on 16 vCPUs (AMD EPYC, Intel Xeon).", "single points in PBEsol, RPBE, optB86b-vdW, in our DFT code, 4 runs (128 to 129 atoms): 100 to 361 s each on 8 vCPUs (AMD EPYC, Intel Xeon).", "relaxations of a reference crystal or molecule in each functional, in our DFT code, 8 runs (1 to 8 atoms): 4 to 17 s each on 8 vCPUs (AMD EPYC).", "a search for single sites' forms with the learned potential PET-OMat-S 1.0, which only proposes structures, 2 runs (128 atoms): 64 to 141 s each on 4 vCPUs (AMD EPYC).", "r²SCAN relaxations of one site, in our DFT code, 2 runs (128 atoms): 133 to 851 s each on 8 vCPUs (Intel Xeon).", "a search for forms and paths with the learned potential PET-OMat-S 1.0, which only proposes structures (129 atoms): 547 s on 8 vCPUs (Intel Xeon).", "a stretch of the search for the lowest path, which is many r²SCAN relaxations and elastic bands, in our DFT code, 3 runs (129 atoms): 945 to 3,120 s each on 16 vCPUs (AMD EPYC).", "a search for forms and paths with the learned potential PET-MAD-S 1.6, which only proposes structures (129 atoms): 2,321 s on 8 vCPUs (AMD EPYC)."]}